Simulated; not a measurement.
{"formula": "Ca3Al2Ge2", "space_group": "Immm", "property": "plasma frequency and Fermi velocity", "method": {"name": "r²SCAN", "program": "The DFT code and BoltzTraP2 26.3.1", "known_error": "In our tests on 28 metals, its plasma frequencies missed the measured ones by 13% in the median and were mostly too high, most of all in the magnets Fe and FeSn, at 1.7 and 2.6 times the measured."}, "notes": ["BoltzTraP2 interpolated the bands from 554 irreducible k-points. The sums over the Fermi surface are at 300 K, without spin–orbit coupling. The plasma frequency is Drude's, unscreened. All electrons are taken to have one mean free path λ, which isn't calculated. Correlations that make electrons heavier are left out."], "values": {"plasma_frequency_eV": 2.61, "rms_fermi_velocity_1e5_m_per_s": 5.18, "resistivity_times_mean_free_path_1e-16_ohm_m2": 38.2, "lowest_plasma_frequency_eV": 0.93, "highest_plasma_frequency_eV": 3.16, "resistivity_times_mean_free_path_along_best_axis_1e-16_ohm_m2": 23.1, "resistivity_times_mean_free_path_along_worst_axis_1e-16_ohm_m2": 300}, "structure": {"cell": {"a": 4.107, "b": 4.568, "c": 18.511}, "sites": [["Ca", "2a", 0, 0, 0], ["Ca", "4j", 0.5, 0, 0.1858], ["Al", "4i", 0, 0, 0.4319], ["Ge", "4j", 0.5, 0, 0.3544]], "relaxed_in": "r²SCAN", "starting_structure": "a calculated one from the Materials Project"}, "ground_state": {"method": "r²SCAN", "program": "dft", "energy_above_hull_meV_per_atom": 0, "magnetic_order": "none"}, "notes_on_the_results": {"notes": ["The plasma frequency is 3.16 eV along a, 3.10 along b and 0.93 along c, with a root mean square of 2.61.", "The resistivity times λ is 23.1 × 10⁻¹⁶ Ω m² along a, 31.2 along b and 300 along c, with a harmonic mean of 38.2."]}, "run_times": {"this_property": ["r²SCAN single point with band energies (7 atoms, 320 k-points, bands at 93 k-points): 16 s on 4 vCPUs (AMD EPYC).", "r²SCAN single point with band energies, 4 runs (7 atoms, 320 k-points): from 5 s (bands at 214 k-points) to 11 s (bands at 554 k-points) on 16 vCPUs (AMD EPYC), summing to 30 s.", "BoltzTraP2, band interpolation and Boltzmann transport, 3 runs (7 atoms, 3 bands): from 2 s (93 irreducible k-points) to 3 s (554 irreducible k-points) on 4 vCPUs (Intel Xeon), summing to 7 s.", "Together these used 9.5 vCPU-minutes."]}}